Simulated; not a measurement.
{"material": "amorphous Tm₀.₇Sc₀.₃O₀.₉₁N₀.₃₉ on GaN", "family": "amorphous insulators on GaN and silicon carbide", "design": {"channel": "GaN", "host": "Tm", "guest": "Sc", "share": 0.3, "nitrogen": 0.3}, "what": "one cell of amorphous Tm₀.₇Sc₀.₃O₀.₉₁N₀.₃₉", "formula": "Sc14Tm32N18O42", "method": "Quenched from the melt with the learned potential PET-MAD, which also gave the vibrations, and relaxed with its cell in r²SCAN (our DFT code). The gap with vibrations is from one snapshot, so its difference from the gap at rest is noisy. A gap is at Γ. It passes over one filled level for every 20 anions, and up to as many empty ones that are spread over fewer than ten atoms. The optical permittivity is from r²SCAN in VASP.", "check_against_measurements": {"summary": "Barriers for holes were compared with 18 photoemission values from three groups, mostly of simple oxides on GaN. A change of insulator within one group's values was 0.63 eV off, against 1.03 eV for predicting no change, but among the metal oxides alone it was hardly better than predicting no change. Barriers for electrons failed the same check (1.6 eV off, no better than no change), and oxynitrides, the interface's own dipole and the other properties are unchecked.", "properties": {"barrier for holes": {"bar": "missed, with an error in a change of 0.63 eV, where 0.5 was allowed and predicting no change gives 1.03", "least_change_taken_as_resolved": "0.65 eV"}}, "failed": {"barrier for electrons": "an error in a change of 1.63 eV, against a bar of 0.50 and 1.60 for predicting no change"}}, "known_limit": "Against 12 measured cases on GaN and SiC, ten of this method's conduction edges were within about 0.8 eV, as often high as low. MgO's was about 3 eV too low, and that of an oxide of Al and Ti 1.5 eV too high. So a change in the barrier for electrons between insulators was no better than predicting none. Where our DFT code holds a lanthanide's 4f shell in the core, it uses pslibrary's PAW files with an added f projector. That projector was set by agreement with VASP, so a repeat in VASP isn't wholly independent.", "caveats": ["The learned potential treated Tm as Lu. DFT has Tm with its 4f shell in the core, so the edges leave out any 4f levels.", "By our own rule, a cell is partly crystallised if its cations' strongest Bragg peak is over half a perfect crystal's. Glassy ones have 0.15 to 0.4 of it, and some lie between.", "The hybrid's gaps of these glasses can miss those of real films by about 2 eV either way. Silica's is 9.9 eV against a measured 8.9 (Afanas'ev and Stesmans, 2000), and MgO's barriers on GaN are 2.3 eV for holes and 0.1 for electrons, against a measured 1.2 and 2.8 (Supardan and colleagues, 2019)."], "quench_ps": 13.8, "partly_crystallised": false, "density_g_cm3": 7.301, "optical_permittivity_zz": 4.426, "gap_ev": {"r2scan": 2.996, "hse06": 3.769, "dielectric_dependent_pbe0": 4.309, "dielectric_dependent_pbe0_with_vibrations": 4.031}, "cations": {"Sc": {"anions_around": 4.857, "median_bond_angstrom": 2.118}, "Tm": {"anions_around": 5.531, "median_bond_angstrom": 2.235}}, "largest_force_left_ev_angstrom": 0.021, "structure_from_learned_potential": {"lattice_angstrom": [[11.611, 0.0, 0.0], [0.0, 11.611, 0.0], [0.0, 0.0, 11.611]], "sites_fractional": [["O", 0.0199, 0.1123, 0.6447], ["Tm", 0.6447, 0.553, 0.504], ["Tm", 0.4744, 0.6829, 0.7642], ["O", 0.4943, 0.2924, 0.9863], ["Sc", 0.3208, 0.213, 0.5466], ["Sc", 0.7669, 0.587, 0.986], ["Sc", 0.9795, 0.8617, 0.6053], ["Tm", 0.769, 0.2729, 0.4468], ["Tm", 0.7055, 0.074, 0.213], ["Tm", 0.2434, 0.5715, 0.9086], ["O", 0.9611, 0.7019, 0.6626], ["O", 0.6274, 0.341, 0.7937], ["O", 0.6685, 0.5723, 0.8407], ["Tm", 0.6189, 0.1837, 0.8938], ["O", 0.3706, 0.3999, 0.7899], ["O", 0.8869, 0.4958, 0.8885], ["O", 0.7652, 0.1173, 0.5335], ["Tm", 0.1277, 0.7121, 0.3512], ["O", 0.4677, 0.1963, 0.642], ["O", 0.6689, 0.7434, 0.5346], ["O", 0.4225, 0.6092, 0.927], ["N", 0.1996, 0.4242, 0.0154], ["O", 0.513, 0.0409, 0.8613], ["Tm", 0.5939, 0.3124, 0.1417], ["Tm", 0.1492, 0.5002, 0.1779], ["N", 0.998, 0.2162, 0.0369], ["O", 0.28, 0.6368, 0.7382], ["O", 0.676, 0.9233, 0.3221], ["N", 0.9511, 0.3033, 0.4075], ["N", 0.1325, 0.8564, 0.476], ["N", 0.3795, 0.8787, 0.3484], ["O", 0.1264, 0.865, 0.7388], ["Tm", 0.9985, 0.9599, 0.316], ["Tm", 0.6903, 0.8113, 0.1767], ["Tm", 0.8442, 0.1059, 0.6917], ["Tm", 0.9526, 0.7873, 0.0561], ["O", 0.9667, 0.4326, 0.1475], ["N", 0.6543, 0.2177, 0.3084], ["O", 0.5138, 0.5497, 0.6471], ["Tm", 0.9971, 0.2488, 0.2291], ["O", 0.1042, 0.476, 0.7826], ["Tm", 0.0558, 0.306, 0.7237], ["Tm", 0.3113, 0.2959, 0.9429], ["O", 0.8746, 0.2938, 0.7267], ["N", 0.1546, 0.317, 0.569], ["O", 0.4016, 0.8113, 0.6366], ["O", 0.1645, 0.2112, 0.839], ["Tm", 0.7397, 0.8977, 0.8603], ["Sc", 0.5081, 0.3675, 0.6634], ["O", 0.0342, 0.952, 0.9861], ["Tm", 0.017, 0.388, 0.9777], ["Tm", 0.5095, 0.2915, 0.3979], ["Sc", 0.2515, 0.9826, 0.4287], ["N", 0.8214, 0.9121, 0.6854], ["O", 0.7238, 0.5158, 0.337], ["Tm", 0.3727, 0.7681, 0.1916], ["Tm", 0.4911, 0.787, 0.4788], ["O", 0.5317, 0.0035, 0.1585], ["Sc", 0.0793, 0.4305, 0.4316], ["N", 0.1793, 0.366, 0.3003], ["N", 0.1256, 0.1049, 0.3359], ["Tm", 0.4587, 0.0103, 0.672], ["Tm", 0.1409, 0.1069, 0.9966], ["O", 0.7813, 0.9159, 0.0529], ["N", 0.2622, 0.6309, 0.2478], ["N", 0.0949, 0.6905, 0.9507], ["Tm", 0.3488, 0.5119, 0.3681], ["Sc", 0.4931, 0.011, 0.3368], ["O", 0.385, 0.387, 0.5228], ["O", 0.6287, 0.3642, 0.5271], ["Sc", 0.8665, 0.5441, 0.2453], ["O", 0.7818, 0.5361, 0.6285], ["O", 0.6134, 0.8013, 0.7814], ["Tm", 0.538, 0.469, 0.9215], ["Sc", 0.266, 0.2081, 0.2575], ["Tm", 0.2619, 0.4754, 0.6465], ["Sc", 0.1752, 0.851, 0.9254], ["Sc", 0.9917, 0.6314, 0.8179], ["Sc", 0.0591, 0.1867, 0.4845], ["N", 0.2871, 0.046, 0.5958], ["O", 0.2593, 0.0029, 0.8832], ["N", 0.6517, 0.4767, 0.0751], ["Tm", 0.7305, 0.9313, 0.5068], ["Sc", 0.5839, 0.5524, 0.2292], ["O", 0.9014, 0.9044, 0.4535], ["N", 0.3808, 0.1507, 0.3821], ["Tm", 0.1699, 0.0435, 0.7302], ["N", 0.2936, 0.1561, 0.0855], ["N", 0.8182, 0.6761, 0.1403], ["O", 0.8469, 0.7351, 0.8858], ["O", 0.5442, 0.7119, 0.1659], ["Sc", 0.7737, 0.433, 0.7594], ["Tm", 0.7633, 0.71, 0.6952], ["O", 0.498, 0.6202, 0.3937], ["O", 0.544, 0.9665, 0.514], ["O", 0.309, 0.8536, 0.0435], ["Tm", 0.4036, 0.0124, 0.0181], ["O", 0.7072, 0.1789, 0.0584], ["O", 0.2093, 0.5858, 0.5013], ["Tm", 0.8721, 0.0867, 0.0201], ["Tm", 0.2242, 0.7632, 0.6181], ["O", 0.8922, 0.0814, 0.2159], ["O", 0.0168, 0.5671, 0.3318], ["O", 0.7747, 0.0838, 0.8597], ["O", 0.0403, 0.8143, 0.2193], ["N", 0.4748, 0.409, 0.2616]]}, "structure_after_r2scan": {"lattice_angstrom": [[11.688, 0.316, -0.095], [0.316, 11.694, 0.008], [-0.095, 0.008, 11.589]], "sites_fractional": [["O", 0.0201, 0.1187, 0.6425], ["Tm", 0.6476, 0.5515, 0.5063], ["Tm", 0.4753, 0.6818, 0.7648], ["O", 0.4942, 0.2973, 0.9883], ["Sc", 0.327, 0.2128, 0.5459], ["Sc", 0.7623, 0.5905, 0.986], ["Sc", 0.9745, 0.8614, 0.6139], ["Tm", 0.7724, 0.275, 0.4465], ["Tm", 0.7119, 0.0729, 0.214], ["Tm", 0.244, 0.5691, 0.906], ["O", 0.9554, 0.7037, 0.6665], ["O", 0.6275, 0.3446, 0.797], ["O", 0.6579, 0.5782, 0.8423], ["Tm", 0.616, 0.1851, 0.8938], ["O", 0.3702, 0.4058, 0.7938], ["O", 0.8846, 0.4962, 0.8898], ["O", 0.7648, 0.1199, 0.534], ["Tm", 0.119, 0.706, 0.3541], ["O", 0.4675, 0.1935, 0.6559], ["O", 0.6709, 0.7435, 0.5332], ["O", 0.4178, 0.6153, 0.9288], ["N", 0.1977, 0.4219, 0.0119], ["O", 0.5314, 0.0298, 0.8658], ["Tm", 0.5984, 0.3167, 0.1423], ["Tm", 0.1477, 0.4957, 0.1774], ["N", 0.0021, 0.2102, 0.0386], ["O", 0.2817, 0.6377, 0.7372], ["O", 0.6773, 0.9245, 0.3246], ["N", 0.9556, 0.2998, 0.4106], ["N", 0.1355, 0.8609, 0.4678], ["N", 0.386, 0.8826, 0.3431], ["O", 0.1232, 0.8688, 0.7341], ["Tm", 0.0003, 0.9569, 0.3234], ["Tm", 0.6761, 0.8205, 0.1721], ["Tm", 0.8465, 0.1127, 0.6928], ["Tm", 0.9436, 0.7888, 0.0555], ["O", 0.9672, 0.4302, 0.1443], ["N", 0.66, 0.2199, 0.3078], ["O", 0.5147, 0.5484, 0.6458], ["Tm", 0.9984, 0.2441, 0.2289], ["O", 0.104, 0.4794, 0.7763], ["Tm", 0.0552, 0.3107, 0.7195], ["Tm", 0.312, 0.2929, 0.9409], ["O", 0.8746, 0.2972, 0.7294], ["N", 0.159, 0.3155, 0.5674], ["O", 0.398, 0.8128, 0.635], ["O", 0.1621, 0.2119, 0.8409], ["Tm", 0.7234, 0.9097, 0.8594], ["Sc", 0.5086, 0.3673, 0.6635], ["O", 0.0351, 0.9515, 0.983], ["Tm", 0.0172, 0.3807, 0.9762], ["Tm", 0.5111, 0.2913, 0.3969], ["Sc", 0.253, 0.9804, 0.4252], ["N", 0.8169, 0.9157, 0.689], ["O", 0.7284, 0.5124, 0.3401], ["Tm", 0.3657, 0.7647, 0.1937], ["Tm", 0.494, 0.7903, 0.4809], ["O", 0.5435, 0.9857, 0.1517], ["Sc", 0.0799, 0.422, 0.4269], ["N", 0.1745, 0.3548, 0.2956], ["N", 0.1297, 0.1017, 0.3317], ["Tm", 0.4594, 0.0031, 0.6777], ["Tm", 0.1477, 0.0997, 0.9955], ["O", 0.7852, 0.9183, 0.0524], ["N", 0.2565, 0.6297, 0.2499], ["N", 0.0929, 0.6934, 0.9457], ["Tm", 0.3559, 0.5206, 0.374], ["Sc", 0.4953, 0.0081, 0.3327], ["O", 0.3845, 0.386, 0.5256], ["O", 0.6287, 0.3638, 0.5299], ["Sc", 0.8652, 0.5429, 0.2432], ["O", 0.7816, 0.5381, 0.6354], ["O", 0.6046, 0.8091, 0.7731], ["Tm", 0.535, 0.4709, 0.9228], ["Sc", 0.2661, 0.2006, 0.2541], ["Tm", 0.258, 0.4769, 0.6476], ["Sc", 0.1707, 0.8478, 0.9225], ["Sc", 0.9871, 0.6288, 0.8201], ["Sc", 0.0691, 0.1826, 0.4857], ["N", 0.2863, 0.0504, 0.591], ["O", 0.2696, 0.9942, 0.8746], ["N", 0.6545, 0.4783, 0.0754], ["Tm", 0.7292, 0.9357, 0.509], ["Sc", 0.5884, 0.5551, 0.2305], ["O", 0.9009, 0.9033, 0.4582], ["N", 0.3863, 0.1523, 0.3795], ["Tm", 0.1718, 0.0436, 0.7267], ["N", 0.3029, 0.1488, 0.0803], ["N", 0.8127, 0.6769, 0.1388], ["O", 0.8378, 0.734, 0.8862], ["O", 0.5404, 0.7131, 0.1669], ["Sc", 0.7697, 0.4353, 0.7648], ["Tm", 0.761, 0.7135, 0.6979], ["O", 0.4992, 0.625, 0.3948], ["O", 0.5417, 0.9675, 0.5166], ["O", 0.2997, 0.8581, 0.0486], ["Tm", 0.409, 0.0003, 0.0149], ["O", 0.7055, 0.1762, 0.0588], ["O", 0.2108, 0.5918, 0.5022], ["Tm", 0.8772, 0.0832, 0.0196], ["Tm", 0.2253, 0.7638, 0.6149], ["O", 0.8949, 0.083, 0.2164], ["O", 0.0147, 0.5624, 0.3308], ["O", 0.776, 0.0892, 0.8591], ["O", 0.029, 0.8127, 0.2208], ["N", 0.482, 0.418, 0.2651]]}, "run_times": ["r²SCAN and HSE06 on the channel's crystal in our DFT code (4 atoms): 11 s on 16 vCPUs (Intel Xeon).", "melt, quench and vibrations of the glass with PET-MAD, 6 runs (106 atoms): 670 to 1,798 s each on 4 vCPUs (AMD EPYC, Intel Xeon).", "r²SCAN relaxation of the glass in our DFT code, 6 runs (106 atoms): 240 to 639 s each on 16 vCPUs (Intel Xeon).", "levels of the glass in our DFT code, once with HSE06 and twice with dielectric-dependent PBE0, 6 runs (106 atoms): 385 to 1,136 s each on 16 vCPUs (Intel Xeon).", "melt and quench of the insulator on the channel with PET-MAD, 10 runs (284 atoms): 977 to 1,979 s each on 16 vCPUs (AMD EPYC, Intel Xeon).", "r²SCAN relaxation of the stack in our DFT code, 10 runs (374 atoms): 636 to 2,312 s each on 16 vCPUs (Intel Xeon)."]}